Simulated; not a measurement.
{"formula": "FrSnAs", "space_group": "P6_3mc", "property": "Mössbauer parameters", "of": {"nucleus": "119Sn"}, "method": {"name": "r²SCAN+rVV10", "program": "dft", "known_error": "In our tests its isomer shifts missed 27 measured ones by 0.12 mm/s on average, and its splittings were typically a quarter off, and too large for tin(II)."}, "notes": ["The parameters are for atoms at rest. Velocities are for the γ ray of 23.87 keV. The splitting has the sign of eQVzz, for the excited level's tabulated quadrupole moment Q of −132 mb (Stone, IAEA, INDC(NDS)-0833, 2021).", "The isomer shift is against CaSnO₃ or SnO₂, from the density at the nucleus by a straight line that is fitted to the measured shifts of 27 sites. How well it ranks similar crystals hasn't been tested.", "Spin–orbit coupling is left out, which can move the gradients at and beside Sn. In our tests it moved some heavy elements' by next to nothing, and Bi's in Bi₂Se₃ by over half.", "The remaining notes are on the crystal's structure and ground state.", "Nearly all the compounds of Fr from which the hull is built are copies of like elements' compounds, so a missing competing phase is likelier than usual.", "With spin–orbit coupling a gap in r²SCAN+rVV10 is usually too narrow, so it needn't be nearer the real one than the gap without."], "caution": "The crystal's structure or ground state is in some doubt; see the notes after the results.", "values": {"sites": {"Sn": {"isomer_shift_mm_per_s": 2.45, "quadrupole_splitting_mm_per_s": 1.27, "Vzz_1e21_V_per_m2": -15.3, "asymmetry": 0, "Vzz_axis": "along c"}}}, "structure": {"cell": {"a": 4.216, "c": 14.17}, "sites": [["Fr", "2b", "1/3", "2/3", 0], ["Sn", "2a", 0, 0, 0.2238], ["As", "2b", "1/3", "2/3", 0.3141]], "relaxed_in": "r²SCAN+rVV10", "starting_structure": "a guess, made by putting other elements into another crystal's structure, with its cell estimated from like compounds, by learned potentials and a fit to DFT's volumes"}, "ground_state": {"method": "r²SCAN+rVV10", "program": "dft", "energy_above_hull_meV_per_atom": 12, "magnetic_order": "none"}, "notes_on_the_results": {"notes": ["By Löwdin's projections, Sn's valence shell holds 1.64 s and 2.45 p electrons, of which the p orbital along the axis of Vzz holds 1.05 electrons, and the two across it 0.70 each on average. These counts move charge from anions to cations, so they compare only between sites with like neighbours, and to about 0.03 electron. In our tests such counts followed large changes of a gradient, but not always those of about 10%. In a few test crystals an s electron was worth about +3.6 mm/s of shift, and a p electron −0.4.", "The remaining notes are on the crystal's structure and ground state.", "In r²SCAN+rVV10, a gap as narrow as this crystal's is often half the real one, or less."]}, "run_times": {"this_property": ["r²SCAN+rVV10 single point with electric field gradients (6 atoms, 243 k-points): 29 s on 4 vCPUs (Intel Xeon).", "r²SCAN+rVV10 single point (6 atoms, 243 k-points): 27 s on 4 vCPUs (Intel Xeon).", "Together these used 3.7 vCPU-minutes."]}}